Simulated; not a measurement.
{"formula": "Sc3Ru3SiP2", "space_group": "P-62m", "property": "relaxed structure and formation energy", "method": {"name": "r²SCAN", "program": "dft", "known_error": "On compounds other than oxides and halides in our tests, it missed measured formation enthalpies by 0.06 eV per atom and volumes by 1.6% on average. Its competing phases and elements may have used any of our builds. Put on one zero, their energies agreed within 0.13 meV per atom in nine of ten, but about one magnetic run in fifty ended in another state."}, "notes": ["A learned potential took the relaxation's first steps, and DFT finished it. No distortion of lower symmetry was looked for, except any that an order of spins or orbitals brings, so the crystal may be unstable against one.", "The hull is built from a list of measured and predicted phases of these elements, in the same method. Most of those were relaxed by a learned potential and then loosely by DFT, which in a few left the potential's cell as it was.", "In our tests the cohesive energies of 22 transition metals missed by 0.4 eV per atom on average, and a compound carries its elements' errors in proportion.", "The states at the Fermi level are averaged over about 0.1 eV.", "Our list of phases has no other structure of this formula, so none was compared."], "values": {"formation_energy_eV_per_atom": -1.262, "energy_above_hull_meV_per_atom": 0, "cohesive_energy_eV_per_atom": 5.97, "band_gap_eV": 0.0, "states_at_fermi_level_per_eV_per_atom": 0.27, "unenhanced_sommerfeld_coefficient_mJ_per_K2_per_mol_of_atoms": 0.64, "density_g_per_cm3": 6.47, "volume_Å3_per_atom": 15.07, "magnetic_order": "none", "dimensions_of_bonding": 3, "is_polar": false, "nearest_neighbours_Å": {"Ru–Si": 2.43, "Ru–P": 2.53, "Sc–P": 2.68}, "neighbours": {"Sc": "4 P at 2.68 Å, 1 Si at 2.72 Å, 6 Ru (2 at 2.88 and 4 at 2.97 Å) and 4 Sc at 3.45 Å", "Ru": "2 Si at 2.43 Å, 2 P at 2.53 Å, 2 Ru at 2.84 Å and 6 Sc (2 at 2.88 and 4 at 2.97 Å)", "Si": "6 Ru at 2.43 Å and 3 Sc at 2.72 Å", "P": "3 Ru at 2.53 Å and 6 Sc at 2.68 Å [PRu₃Sc₆ tricapped trigonal prism]"}, "shortest_distances_of_other_pairs_Å": {"Si–Si": 3.59}, "lowest_mixture_of_other_formulas": [{"formula": "ScRuP", "space_group": "P-62m", "share_of_atoms": 0.667, "formation_energy_eV_per_atom": -1.291, "structure_is_from": "the Materials Project"}, {"formula": "ScRuSi", "space_group": "P-62m", "share_of_atoms": 0.333, "formation_energy_eV_per_atom": -0.969, "structure_is_from": "the Materials Project"}], "energy_above_that_mixture_meV_per_atom": -78}, "structure": {"cell": {"a": 6.605, "c": 3.589}, "sites": [["Sc", "3f", 0.4115, 0, 0], ["Ru", "3g", 0.752, 0, 0.5], ["Si", "1a", 0, 0, 0], ["P", "2d", "1/3", "2/3", 0.5]], "relaxed_in": "r²SCAN", "before_relaxation": {"source": "a calculated one, made by putting other elements into a structure from the Materials Project or the Crystallography Open Database and relaxing it with the learned potential PET-OMat", "space_group": "P-62m", "cell": {"a": 6.642, "c": 3.584}, "sites": [["Sc", "3f", 0.4146, 0, 0], ["Ru", "3g", 0.7522, 0, 0.5], ["Si", "1a", 0, 0, 0], ["P", "2d", "1/3", "2/3", 0.5]]}}, "notes_on_the_results": {"notes": ["Through its 4 P, Sc shares edges with 6 Sc, and corners with 8 Sc (Sc–P–Sc 136°). That count leaves out Ru and Si.", "The formation energy is relative to hcp Sc (ferromagnetic in r²SCAN, unlike the real metal; the moments lower that metal by about 40 meV per Sc atom), hcp Ru, diamond Si and black P (measured enthalpies usually start from red P or else from white P, which lies higher).", "The relaxed crystal is itself among the listed phases, one built by analogy with a form of Sc₃Ru₃Ge₂Si.", "Weak moments appear on a coarse mesh of k-points, but not on the finest."]}, "run_times": {"relaxation_and_ground_state": ["The learned potential PET-MAD, first guess at the structure, which DFT may not use (9 atoms): 10 s on 4 vCPUs (AMD EPYC).", "r²SCAN single point, 7 runs (9 atoms): from 8 s (270 k-points, light settings) to 54 s (896 k-points, spin-polarised) on 4 vCPUs (AMD EPYC), summing to 2.7 min.", "r²SCAN relaxation (9 atoms, 396 k-points, spin-polarised, 5 steps): 25 s on 16 vCPUs (AMD EPYC).", "r²SCAN single point with band energies (9 atoms, 396 k-points, bands at 148 k-points): 29 s on 4 vCPUs (AMD EPYC).", "Together these used 20 vCPU-minutes."]}}